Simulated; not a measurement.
{"formula": "CoPt5", "space_group": "P4/mmm", "property": "magnetocrystalline anisotropy and orbital moments", "method": {"name": "r²SCAN with spin–orbit coupling, in the projected form, by second variation, summed by tetrahedra", "program": "dft", "known_error": "On 20 ferromagnetic metals in our tests, given their measured structures and orders, it had the measured easy direction for 16 and the anisotropy constant within a factor of two for 10, but another order can reverse its sign. r²SCAN has no unique form for spins that can tilt. On 60 random magnets with small cells, in the DFT code but with smearing, older PAW data and coarser k-meshes, the spin–orbit part in its multicollinear form, which we trust less, differed from the projected form's by a median of 21%, and had the other sign for 6. In the projected form, second variation came within 10% of self-consistent runs for 56 of the 58 of those that had both."}, "notes": ["The anisotropy field is 2K/M, the magnetic hardness is √(K/μ₀M²), and the bound on the energy product is for a coercivity as large as that field.", "With so heavy an element, second variation can be a third off a self-consistent result.", "The anisotropy is for 0 K, and includes the dipolar energy. We haven't tested the orbital moments against measurements.", "An element's sites are numbered as they come in the structure.", "The remaining notes are on the crystal's structure and ground state.", "r²SCAN puts the magnetic metals Cr, Fe and Co too low in energy beside many of their compounds, so one that has been made can seem unstable, most of all where that element is among its competing phases.", "r²SCAN can give a metal moments that are too large, or that the real one lacks, and can choose the wrong order."], "values": {"anisotropy_constant_MJ_per_m3": 3.71, "anisotropy_energy_meV_per_magnetic_atom": 2.0, "easy_axis": "c", "direction_is_clear_of_the_k_point_error": true, "anisotropy_field_T": 18, "magnetic_hardness_parameter": 4.15, "bound_on_the_energy_product_kJ_per_m3": 54, "spin_magnetisation_T": 0.52, "orbital_moments_μB": {"spins along c": {"Co": 0.081, "Pt1": 0.059, "Pt2": 0.052, "Pt3": 0.088}, "spins along a": {"Co": 0.048, "Pt1": 0.079, "Pt2": 0.06, "Pt3": 0.089}}}, "structure": {"cell": {"a": 2.737, "c": 11.753}, "sites": [["Co", "1a", 0, 0, 0], ["Pt", "1d", 0.5, 0.5, 0.5], ["Pt", "2g", 0, 0, 0.3277], ["Pt", "2h", 0.5, 0.5, 0.1516]], "relaxed_in": "r²SCAN", "starting_structure": "a calculated one from the Alexandria database"}, "ground_state": {"method": "r²SCAN", "program": "dft", "energy_above_hull_meV_per_atom": 34, "magnetic_order": "ferromagnetic"}, "notes_on_the_results": {"notes": ["Spin–orbit coupling is added to the collinear state by second variation. In r²SCAN the spin moments within atomic spheres are Co 2.28, Pt1 0.37, Pt2 0.32, Pt3 0.40 μB. The magnetic atoms are taken to be those of Co.", "The easy axis is c. Spins at right angles to it, along a, cost 2.04 meV per magnetic atom more, so K = 3.71 MJ/m³, to within about 0.35 from the k-points and how they are summed.", "In meV per magnetic atom, the energy along a less that along c is made of +1.77 from spin–orbit coupling in second variation with smearing, +0.32 from removing the smearing and −0.05 from the dipolar fields between the atoms (without a sample's shape). Half the change in each element's spin–orbit energy is Co +0.01, Pt +0.66. That splits what two elements cause together equally between them, and would add up to the first part if second order were exact. Here the shares add up to +0.67, which is far from it, so they are at best a rough guide to which element causes the anisotropy.", "Orbital moments are means over a site's atoms, projected on orthogonalised (Löwdin) atomic orbitals, in second variation, and positive where parallel to the atom's spin.", "The dipolar part is summed over the spin density of the run without spin–orbit coupling. It leaves out each atom's field on itself, taking an atom to be all the points that lie nearest to it.", "In its projected form, r²SCAN sees the spin density only along the direction that is being tested, so a tilt of the spins away from that direction has no exchange field.", "By the DFT code's own check, second variation's spin–orbit part may be off even in sign, through terms of higher order in the coupling or too coarse a k-mesh.", "The finest k-mesh has 10,800 points. The directions' energies are summed on it by tetrahedra, which have no smearing but converge more slowly with the k-mesh. The density, the spin and orbital moments and the elements' shares have a Gaussian smearing of 0.1 eV. The PAW data and the cutoff, of 627 eV, are the defaults of the DFT code."]}, "run_times": {"this_property": ["r²SCAN single point (6 atoms, 400 k-points, spin-polarised): 39 s on 4 vCPUs (Intel Xeon).", "NumPy and SciPy, dipolar sum over the spin density: 4 s on 4 vCPUs (Intel Xeon).", "r²SCAN single point with force-theorem magnetic anisotropy, continued from the converged state, 2 runs (6 atoms, 400 k-points, spin-polarised): 4.8 min (3,200-point k-mesh for the non-self-consistent bands) and 7.4 min (10,800-point k-mesh for the non-self-consistent bands) on 4 vCPUs (Intel Xeon).", "Together these used 52 vCPU-minutes."]}}